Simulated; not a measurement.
{"formula": "PrB6", "space_group": "Pm-3m", "property": "the f ion's valence, multiplet and levels, and the gap that they leave", "method": {"name": "the Hubbard-I limit, starting from the crystal as relaxed in r²SCAN", "program": "Elk 10.2.4; Quantum ESPRESSO 7.5 for the free ion's tabulated level and orbital", "run_in": "PBEsol", "as_run": ["Hubbard-I limit, from all-electron PBEsol without spin in Elk, with Pr's 4f electrons held in its core. The model omits their mixing with the bands, and their crystal field. The count is changed on every Pr at once, so a dilute one's levels may differ."], "by_quantity": ["band gap: PBEsol with Hubbard-I f levels", "effective moment of the f ion: the free ion's multiplets, at 300 K", "position of the lowest empty 4f level, valence of the f ion: Hubbard-I limit"], "in_general": "All-electron PBEsol holds the f electrons in the core. Half an electron more or fewer gives the energy to gain or lose one. The free ion's multiplets are added, scaled to the lanthanides' measured spectra and ionisation energies (NIST). Mixing, crystal field and relaxation are left out. The loss energy is within 0.4 eV of EuO's and Ce₂O₃'s measured gaps, the gain energy 1 eV under Eu₂O₃'s (arXiv:1203.6771, cond-mat/0503667). Elk gives the crystal's levels, Quantum ESPRESSO the free ion's level and orbital, and TRIQS its multiplets. Our own scripts integrate the orbital's repulsion, add these up and choose the valence.", "caveats": ["The f level, and any gap that it sets, moves by about 0.3 eV with the size of the sphere in which the f electrons are held.", "Our PAW files hold the 4f electrons of Pr in the core, as those of a trivalent ion, so its 4f moments and levels are left out unless a method treats that shell by name."]}, "notes": ["Hubbard-I limit, from all-electron PBEsol without spin in Elk, with Pr's 4f electrons held in its core. The model omits their mixing with the bands, and their crystal field. The count is changed on every Pr at once, so a dilute one's levels may differ."], "values": {"f_ion's_valence_in_the_Hubbard-I_limit": 3, "energy_to_lift_an_f_electron_into_the_empty_bands_in_the_Hubbard-I_limit_in_eV": 5.0, "energy_to_bring_an_electron_from_the_filled_bands_into_the_f_shell_in_the_Hubbard-I_limit_in_eV": 1.9, "gap_in_the_Hubbard-I_limit_where_it_is_zero_or_a_4f_level_sets_it_in_eV": 0, "PBEsol_gap_of_the_bands_other_than_f_at_the_valence_in_the_Hubbard-I_limit_in_eV": 0, "free_f_ion's_effective_moment_at_300_K_in_μB": 3.6}, "structure": {"cell": {"a": 4.141}, "sites": [["Pr", "1a", 0, 0, 0], ["B", "6f", 0.2001, 0.5, 0.5]], "relaxed_in": "r²SCAN", "starting_structure": "a measured one from the Crystallography Open Database"}, "notes_on_the_results": {"notes": ["Pr is trivalent here, with two 4f electrons. For each Pr, it would cost 5.0 eV to lift one into the empty bands and 1.9 eV to bring one in from the filled bands.", "With trivalent Pr, the other bands are metallic in PBEsol, and the 4f levels lie those distances below and above the Fermi level.", "Before rounding, the two costs add up to 6.9 eV. Of that, −0.2 eV comes from Hund's rules and spin–orbit coupling. The other 7.1 eV is mostly the screened repulsion U between evenly spread 4f electrons, and partly the Fermi level's shift as the other bands fill or empty.", "The free ion's ground multiplet is ³H4, with g = 0.81 and a saturated moment of 3.2 μB, and the next lies 267 meV higher. Its effective moment at 300 K is 3.6 μB.", "Leaving the ion in an excited multiplet gives further strong peaks, which cost up to 3.1 eV more in inverse photoemission."]}, "run_times": {"this_calculation": ["Elk, PBEsol all-electron ground state with f electrons in the core, 3 runs (7 atoms): 17 to 22 s each on 16 vCPUs, summing to 58 s."]}}